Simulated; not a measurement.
{"formula": "Er3Ir3Ga8", "space_group": "Immm", "property": "Bader charges", "method": {"name": "r²SCAN, with Bader's analysis of the density", "program": "our DFT code", "known_error": "In our tests on ten compounds of lanthanides with 4f in the core, our DFT code's charge on the lanthanide was 0.03 to 0.08 e higher than VASP's, and no other element's differed by more."}, "notes": ["Sites are numbered by element in the order of the structure's list, and are given only where an element's atoms differ by 0.05 e or more.", "A Bader charge is not an oxidation state: in a salt it's usually smaller, and in an alloy it also counts how the atoms share the space.", "Our own script averages the atoms' charges, and gives any maximum of the density on a bond between two like atoms of a non-metal or metalloid to those atoms.", "Electrons between the atoms, as in an electride, count as an atom's unless the density has a maximum there.", "The values leave out spin–orbit coupling.", "The remaining notes are on the crystal's structure and ground state.", "Er is calculated as trivalent, with its 4f electrons held in the core, so their moment and levels are left out. Its PAW file is pslibrary's, regenerated with an added f projector that was set by agreement with VASP.", "The ground state's values with spin–orbit coupling are our DFT code's without it, plus the changes that VASP finds in r²SCAN, since our DFT code can't add it with our PAW files that hold 4f electrons in the core."], "structure": {"cell": {"a": 4.147, "b": 9.72, "c": 12.242}, "sites": [["Er", "2a", 0, 0, 0], ["Er", "4i", 0, 0, 0.3321], ["Ir", "2d", 0.5, 0, 0.5], ["Ir", "4h", 0, 0.2226, 0.5], ["Ga", "8l", 0, 0.2843, 0.1236], ["Ga", "8l", 0, 0.3709, 0.3292]], "relaxed_in": "r²SCAN", "starting_structure": "a calculated one from the Materials Project"}, "values": {"mean_charges_e": {"Er": 1.63, "Ir": -1.29, "Ga": -0.13}, "charges_of_unlike_sites_e": {"Ir1": -1.09, "Ir2": -1.39, "Ga1": 0.07, "Ga2": -0.33}, "mean_basin_volumes_Å3": {"Er": 15.7, "Ir": 21.3, "Ga": 17.0}}, "ground_state": {"method": "r²SCAN", "program": "our DFT code", "energy_above_hull_meV_per_atom": 62, "magnetic_order_without_4f_moments": "none"}, "run_times": {"this_property": ["Our DFT code, r²SCAN single point with Bader charges (14 atoms, 375 k-points): 20 s on 16 vCPUs (AMD EPYC)."]}}